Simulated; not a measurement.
{"formula": "Zr3Ni2CuAl3", "space_group": "P-62m", "property": "relaxed structure and formation energy", "method": {"name": "r²SCAN", "program": "dft", "known_error": "On alloys and other crystals with few anions or none in our tests, it missed measured formation enthalpies by 0.05 eV per atom and volumes by 1.5% on average. Its competing phases and elements may have used any of our builds. Put on one zero, their energies agreed within 0.13 meV per atom in nine of ten, but about one magnetic run in fifty ended in another state."}, "notes": ["A learned potential took the relaxation's first steps, and DFT finished it. No distortion of lower symmetry was looked for, except any that an order of spins or orbitals brings, so the crystal may be unstable against one.", "The hull is built from a list of measured and predicted phases of these elements, in the same method. Most of those were relaxed by a learned potential and then loosely by DFT, which in a few left the potential's cell as it was.", "In our tests the cohesive energies of 22 transition metals missed by 0.4 eV per atom on average, and a compound carries its elements' errors in proportion.", "The states at the Fermi level are averaged over about 0.1 eV.", "The formation energy is relative to ω-Zr (lower in r²SCAN than its usual form), ferromagnetic fcc Ni, fcc Cu and fcc Al.", "Our list of phases has no other structure of this formula, so none was compared."], "values": {"formation_energy_eV_per_atom": -0.587, "energy_above_hull_meV_per_atom": 36, "cohesive_energy_eV_per_atom": 5.15, "band_gap_eV": 0.0, "states_at_fermi_level_per_eV_per_atom": 0.46, "unenhanced_sommerfeld_coefficient_mJ_per_K2_per_mol_of_atoms": 1.09, "density_g_per_cm3": 6.14, "volume_Å3_per_atom": 16.08, "magnetic_order": "none", "dimensions_of_bonding": 3, "is_polar": false, "nearest_neighbours_Å": {"Cu–Al": 2.47, "Ni–Al": 2.61, "Zr–Ni": 2.73}, "neighbours": {"Zr": "4 Ni at 2.73 Å, 1 Cu at 2.81 Å, 6 Al (2 at 2.92 and 4 at 3.04 Å) and 6 Zr (4 at 3.57 and 2 at 3.58 Å)", "Ni": "3 Al at 2.61 Å and 6 Zr at 2.73 Å", "Cu": "6 Al at 2.47 Å and 3 Zr at 2.81 Å", "Al": "2 Cu at 2.47 Å, 2 Ni at 2.61 Å, 6 Zr (2 at 2.92 and 4 at 3.04 Å) and 2 Al at 2.96 Å"}, "shortest_distances_of_other_pairs_Å": {"Ni–Ni": 3.58, "Cu–Cu": 3.58}, "lowest_mixture_of_other_formulas": [{"formula": "ZrNiAl", "space_group": "P-62m", "share_of_atoms": 0.5, "formation_energy_eV_per_atom": -0.677, "structure_is_from": "the Materials Project"}, {"formula": "Zr3NiCu2Al3", "space_group": "P-62m", "share_of_atoms": 0.5, "formation_energy_eV_per_atom": -0.569, "structure_is_from": "OQMD"}], "energy_above_that_mixture_meV_per_atom": 36}, "structure": {"cell": {"a": 6.831, "c": 3.582}, "sites": [["Zr", "3f", 0.4117, 0, 0], ["Ni", "2d", "1/3", "2/3", 0.5], ["Cu", "1a", 0, 0, 0], ["Al", "3g", 0.7501, 0, 0.5]], "relaxed_in": "r²SCAN", "before_relaxation": {"source": "a calculated one from the Open Quantum Materials Database", "space_group": "P-62m", "cell": {"a": 6.899, "c": 3.551}, "sites": [["Zr", "3f", 0.4088, 0, 0], ["Ni", "2d", "1/3", "2/3", 0.5], ["Cu", "1a", 0, 0, 0], ["Al", "3g", 0.7472, 0, 0.5]]}}, "notes_on_the_results": {"notes": ["No lower state came from starting with parallel or opposed spins."]}, "run_times": {"relaxation_and_ground_state": ["The learned potential PET-OMat, first guess at the structure, which DFT may not use (9 atoms): 8 s on 4 vCPUs (AMD EPYC).", "r²SCAN single point, 10 runs: from 9 s (9 atoms, 250 k-points, light settings) to 55 s (18 atoms, 5×5×5 k-mesh, spin-polarised, light settings) on 4 vCPUs (AMD EPYC), summing to 3.7 min.", "r²SCAN single point, 2 runs (18 atoms, 180 k-points, spin-polarised, light settings): 28 to 36 s each on 16 vCPUs (AMD EPYC).", "r²SCAN relaxation (9 atoms, 396 k-points, 6 steps): 24 s on 4 vCPUs (AMD EPYC).", "r²SCAN single point with band energies (9 atoms, 396 k-points, bands at 148 k-points): 10 s on 16 vCPUs (AMD EPYC).", "Together these used 37 vCPU-minutes."]}}